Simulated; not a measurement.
{"formula": "WS2", "space_group": "P6_3/mmc", "property": "spin–orbit splittings at the band edges", "method": {"name": "r²SCAN with spin–orbit coupling", "program": "dft", "known_error": "In our tests on 11 semiconductors with no atom heavier than tellurium, r²SCAN's split-off energies were typically 5% under the measured ones (in Carrier and Wei, arXiv:cond-mat/0403409), while its gaps are usually too narrow, and its spin splittings have had only one test against measurement (Sakano et al., arXiv:1205.3005)."}, "notes": ["The bands, and so the gap, were made self-consistent with spin–orbit coupling, with no atom moved.", "The crystal has an inversion, which with time reversal keeps every level twofold, so no band's spins are split.", "Coordinates of k are in the reciprocal axes of the conventional cell.", "The remaining notes are on the crystal's structure and ground state.", "A crystal with this formula and space group has been made, but this one began from another, predicted structure, and needn't have the same arrangement of atoms.", "The gap in r²SCAN+rVV10 is typically 20 to 30% too narrow, by our tests."], "values": {"r²SCAN_gap_without_the_coupling_eV": 1.24, "r²SCAN_gap_with_the_coupling_eV": 1.18, "valence_top_at": "Γ", "conduction_bottom_at": "near k = (0.18, 0.17, 0)", "valence_spin_splitting_meV": 0, "valence_spin_splitting_coefficient_α_eV_Å": 0, "conduction_spin_splitting_meV": 0, "conduction_spin_splitting_coefficient_α_eV_Å": 0}, "measured": ["Measured: band gap 1.4 eV (bulk, indirect).", "Measured: band gap 1.4 eV (layered van der Waals crystal, 300 K, ionic liquid-gated ambipolar transistor transfer curves).", "Measured: band gap 1.35 eV (2H)."], "structure": {"cell": {"a": 3.173, "c": 12.623}, "sites": [["W", "2b", 0, 0, 0.25], ["S", "4f", "1/3", "2/3", 0.1263]], "relaxed_in": "r²SCAN+rVV10", "starting_structure": "a calculated one from the Open Quantum Materials Database"}, "ground_state": {"method": "r²SCAN+rVV10", "program": "dft", "energy_above_hull_meV_per_atom": 6, "magnetic_order": "none"}, "notes_on_the_results": {"notes": ["Without the coupling, neither edge is a threefold level that lies clear of the other bands, so no split-off energy is given.", "The remaining notes are on the crystal's structure and ground state.", "The crystal lies 6 meV per atom above another structure of this formula, a measured one (COD 9012191) in space group P6_3/mmc too but with its atoms arranged differently."]}, "run_times": {"this_property": ["r²SCAN single point, 2 runs (6 atoms): 3 s (98 k-points) and 4 s (432 k-points) on 4 vCPUs (AMD EPYC).", "r²SCAN single point with band energies, 3 runs (6 atoms, 98 k-points): from 3 s (bands at 14 k-points) to 6 s (bands at 79 k-points) on 4 vCPUs (AMD EPYC), summing to 13 s.", "r²SCAN+SOC single point with band energies (6 atoms, 98 k-points, with a search for the band edges over many further k-points): 5 s on 16 vCPUs (AMD EPYC).", "Together these used 2.7 vCPU-minutes."]}}